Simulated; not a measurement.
{"formula": "KAg3Mg4F12", "space_group": "Im-3", "property": "spin–orbit splittings at the band edges", "method": {"name": "r²SCAN with spin–orbit coupling", "program": "dft", "known_error": "In our tests on 11 semiconductors with no atom heavier than tellurium, r²SCAN's split-off energies were typically 5% under the measured ones (in Carrier and Wei, arXiv:cond-mat/0403409), while its gaps are usually too narrow, and its spin splittings have had only one test against measurement (Sakano et al., arXiv:1205.3005)."}, "notes": ["The bands, and so the gap, were made self-consistent with spin–orbit coupling, with no atom moved.", "The crystal has an inversion, which with time reversal keeps every level twofold, so no band's spins are split.", "The remaining notes are on the crystal's structure and ground state.", "r²SCAN puts Cu's and Ag's filled d levels too high, so such a compound's gap is typically 1 to 2 eV too narrow, and can close."], "values": {"r²SCAN_gap_without_the_coupling_eV": 3.06, "r²SCAN_gap_with_the_coupling_eV": 2.97, "valence_top_at": "H", "conduction_bottom_at": "Γ", "valence_split_off_energy_eV": 0.038, "valence_spin_splitting_meV": 0, "valence_spin_splitting_coefficient_α_eV_Å": 0, "conduction_spin_splitting_meV": 0, "conduction_spin_splitting_coefficient_α_eV_Å": 0}, "structure": {"cell": {"a": 7.848}, "sites": [["K", "2a", 0, 0, 0], ["Ag", "6b", 0, 0.5, 0.5], ["Mg", "8c", 0.25, 0.25, 0.25], ["F", "24g", 0, 0.2214, 0.2755]], "relaxed_in": "r²SCAN", "starting_structure": "a calculated one from the Alexandria database"}, "ground_state": {"method": "r²SCAN", "program": "dft", "energy_above_hull_meV_per_atom": 2, "magnetic_order": "none"}, "notes_on_the_results": {"notes": ["Without the coupling, the valence edge at Γ is a threefold level. With it, the edge there is fourfold, counting spins, and a twofold level lies 38 meV lower, which is the split-off energy.", "Without the coupling, the conduction edge isn't a threefold level that lies clear of the other bands, so it gets no split-off energy."]}, "run_times": {"this_property": ["r²SCAN+SOC single point with band energies (20 atoms, 32 k-points, with a search for the band edges over many further k-points): 7 s on 16 vCPUs (Intel Xeon)."]}}